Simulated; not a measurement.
{"formula": "Ba3AgIn2", "space_group": "Cmmm", "property": "plasma frequency and Fermi velocity", "method": {"name": "r²SCAN", "program": "The DFT code and BoltzTraP2 26.3.1", "known_error": "In our tests on 28 metals, its plasma frequencies missed the measured ones by 13% in the median and were mostly too high, most of all in the magnets Fe and FeSn, at 1.7 and 2.6 times the measured."}, "notes": ["BoltzTraP2 interpolated the bands from 161 irreducible k-points. The sums over the Fermi surface are at 300 K, without spin–orbit coupling. The plasma frequency is Drude's, unscreened. All electrons are taken to have one mean free path λ, which isn't calculated. Correlations that make electrons heavier are left out."], "values": {"plasma_frequency_eV": 3.5, "rms_fermi_velocity_1e5_m_per_s": 5.91, "resistivity_times_mean_free_path_1e-16_ohm_m2": 24.4, "lowest_plasma_frequency_eV": 2.55, "highest_plasma_frequency_eV": 4.16, "resistivity_times_mean_free_path_along_best_axis_1e-16_ohm_m2": 16.8, "resistivity_times_mean_free_path_along_worst_axis_1e-16_ohm_m2": 48.1}, "structure": {"cell": {"a": 5.83, "b": 17.867, "c": 4.229}, "sites": [["Ba", "2a", 0, 0, 0], ["Ba", "4i", 0, 0.345, 0], ["Ag", "2c", 0.5, 0, 0.5], ["In", "4j", 0, 0.183, 0.5]], "relaxed_in": "r²SCAN", "starting_structure": "a calculated one from the Alexandria database"}, "ground_state": {"method": "r²SCAN", "program": "dft", "energy_above_hull_meV_per_atom": 37, "magnetic_order": "none"}, "notes_on_the_results": {"notes": ["The plasma frequency is 4.16 eV along c, 3.60 along a and 2.55 along b, with a root mean square of 3.50. On their own k-mesh, these sums have 0.49 states per eV and atom at the Fermi level.", "The resistivity times λ is 16.8 × 10⁻¹⁶ Ω m² along c, 23.5 along a and 48.1 along b, with a harmonic mean of 24.4."]}, "run_times": {"this_property": ["r²SCAN single point with band energies (6 atoms, 240 k-points, bands at 68 k-points): 13 s on 4 vCPUs (AMD EPYC).", "r²SCAN single point with band energies, 2 runs (6 atoms, 240 k-points): 9 s (bands at 161 k-points) and 14 s (bands at 320 k-points) on 16 vCPUs (AMD EPYC).", "BoltzTraP2, band interpolation and Boltzmann transport, 2 runs (6 atoms, 5 bands): 5 s (68 irreducible k-points) and 5 s (161 irreducible k-points) on 4 vCPUs (AMD EPYC).", "Together these used 7.7 vCPU-minutes."]}}